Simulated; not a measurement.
{"formula": "PaTi6Sn4", "space_group": "R-3m", "property": "Mössbauer parameters", "of": {"nucleus": "119Sn"}, "method": {"name": "r²SCAN", "program": "dft", "known_error": "In our tests its isomer shifts missed 27 measured ones by 0.12 mm/s on average, and its splittings were typically a quarter off, and too large for tin(II)."}, "notes": ["The parameters are for atoms at rest. Velocities are for the γ ray of 23.87 keV. The splitting has the sign of eQVzz, for the excited level's tabulated quadrupole moment Q of −132 mb (Stone, IAEA, INDC(NDS)-0833, 2021). A site's number counts its element's sites in the structure's order.", "The hyperfine field rests on the calculated magnetic order, leaves out its orbital and dipolar parts, and isn't given as a value. At Sb in Pd₂MnSb it was 15% too large (Phys. Rev. C 13, OSTI 7362589).", "The isomer shift is against CaSnO₃ or SnO₂, from the density at the nucleus by a straight line that is fitted to the measured shifts of 27 sites. How well it ranks similar crystals hasn't been tested.", "Spin–orbit coupling is left out, which can move the gradients at and beside Pa and Sn. In our tests it moved some heavy elements' by next to nothing, and Bi's in Bi₂Se₃ by over half.", "The gradients are those of the magnetic state, whose order, uneven filling of the orbitals or slight distortion can give a site a gradient or an asymmetry that the structure's symmetry forbids.", "The remaining notes are on the crystal's structure and ground state.", "Few compounds of Pa have been made, so a missing competing phase is likelier than usual.", "A partly filled 5f shell has several states in r²SCAN, and a calculation can end in one that is up to 0.1 eV per atom above the lowest, with another gap and another ranking of the magnetic orders. In our tests, r²SCAN's volumes for metals with moments on uranium, plutonium or americium ran from 6% too small to 15% too large.", "The ground state's moments on protactinium are the spins alone, without the orbital moments that spin–orbit coupling brings. The real moments on protactinium, and their order, may be quite different, and in many such metals they vanish.", "DFT can miss strong correlation in the 5f bands of protactinium, so the real states at the Fermi level may be quite different.", "r²SCAN can give a metal moments that are too large, or that the real one lacks, and can choose the wrong order."], "structure": {"cell": {"a": 5.786, "c": 23.007}, "sites": [["Pa", "3a", 0, 0, 0], ["Ti", "18h", 0.1609, 0.8391, 0.4368], ["Sn", "6c", 0, 0, 0.1307], ["Sn", "6c", 0, 0, 0.3319]], "relaxed_in": "r²SCAN", "starting_structure": "a guess, made by putting other elements into another crystal's structure, and relaxing or resizing it with learned potentials"}, "values": {"sites": {"Sn1": {"isomer_shift_mm_per_s": 1.65, "quadrupole_splitting_mm_per_s": 0.52, "Vzz_1e21_V_per_m2": -6.28, "asymmetry": 0, "Vzz_axis": "along c (towards a neighbouring Pa)", "contact_hyperfine_field_T": null}, "Sn2": {"isomer_shift_mm_per_s": 1.72, "quadrupole_splitting_mm_per_s": 1.11, "Vzz_1e21_V_per_m2": -13.3, "asymmetry": 0, "Vzz_axis": "along c", "contact_hyperfine_field_T": null}}, "mean_isomer_shift_mm_per_s": 1.68}, "ground_state": {"method": "r²SCAN", "program": "dft", "energy_above_hull_meV_per_atom": 0, "magnetic_order": "ferrimagnetic"}, "notes_on_the_results": {"notes": ["At Sn1 the calculation gives a contact hyperfine field of −24.3 T, counted as positive along the crystal's net spin moment.", "At Sn2 the calculation gives a contact hyperfine field of −16.9 T, counted as positive along the crystal's net spin moment.", "By Löwdin's projections, Sn1's valence shell holds 1.35 s and 3.31 p electrons, of which the p orbital along the axis of Vzz holds 1.11 electrons, and the two across it 1.10 each on average; Sn2's valence shell holds 1.33 s and 3.07 p electrons, of which the p orbital along the axis of Vzz holds 1.16 electrons, and the two across it 0.96 each on average. These counts move charge from anions to cations, so they compare only between sites with like neighbours, and to about 0.03 electron. In our tests an imbalance of under 0.2 electron followed the gradient poorly. In a few test crystals an s electron was worth about +3.6 mm/s of shift, and a p electron −0.4."]}, "run_times": {"this_property": ["r²SCAN single point with electric field gradients, 2 runs (11 atoms, spin-polarised): 38 s (500 k-points) and 1.8 min (1,323 k-points) on 16 vCPUs (Intel Xeon).", "r²SCAN single point (11 atoms, 500 k-points, spin-polarised): 45 s on 16 vCPUs (Intel Xeon).", "Together these used 50 vCPU-minutes."]}}